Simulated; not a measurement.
{"material": "amorphous Ga₀.₆Ge₀.₄O₁.₇ on 4H-SiC", "family": "amorphous insulators on GaN and silicon carbide", "design": {"channel": "4H-SiC", "host": "Ga", "guest": "Ge", "share": 0.4, "nitrogen": 0}, "what": "one cell of amorphous Ga₀.₆Ge₀.₄O₁.₇", "formula": "Ga26Ge17O73", "method": "Quenched from the melt with the learned potential PET-MAD, which also gave the vibrations, and relaxed with its cell in r²SCAN (our DFT code). The gap with vibrations is from one snapshot, so its difference from the gap at rest is noisy. A gap is at Γ. It passes over one filled level for every 20 anions, and up to as many empty ones that are spread over fewer than ten atoms. The optical permittivity is from r²SCAN in VASP.", "check_against_measurements": {"summary": "Barriers for holes were compared with 18 photoemission values from three groups, mostly of simple oxides on GaN. A change of insulator within one group's values was 0.63 eV off, against 1.03 eV for predicting no change, but among the metal oxides alone it was hardly better than predicting no change. Barriers for electrons failed the same check (1.6 eV off, no better than no change), and oxynitrides, the interface's own dipole and the other properties are unchecked.", "properties": {"barrier for holes": {"bar": "missed, with an error in a change of 0.63 eV, where 0.5 was allowed and predicting no change gives 1.03", "least_change_taken_as_resolved": "0.65 eV"}}, "failed": {"barrier for electrons": "an error in a change of 1.63 eV, against a bar of 0.50 and 1.60 for predicting no change"}}, "known_limit": "Against 12 measured cases on GaN and SiC, ten of this method's conduction edges were within about 0.8 eV, as often high as low. MgO's was about 3 eV too low, and that of an oxide of Al and Ti 1.5 eV too high. So a change in the barrier for electrons between insulators was no better than predicting none.", "caveats": ["By our own rule, a cell is partly crystallised if its cations' strongest Bragg peak is over half a perfect crystal's. Glassy ones have 0.15 to 0.4 of it, and some lie between.", "The hybrid's gaps of these glasses can miss those of real films by about 2 eV either way. Silica's is 9.9 eV against a measured 8.9 (Afanas'ev and Stesmans, 2000), and MgO's barriers on GaN are 2.3 eV for holes and 0.1 for electrons, against a measured 1.2 and 2.8 (Supardan and colleagues, 2019)."], "quench_ps": 14.1, "partly_crystallised": false, "density_g_cm3": 4.118, "optical_permittivity_zz": 2.862, "gap_ev": {"r2scan": 3.026, "hse06": 4.205, "dielectric_dependent_pbe0": 5.978, "dielectric_dependent_pbe0_with_vibrations": 5.705}, "cations": {"Ga": {"anions_around": 4.308, "median_bond_angstrom": 1.875}, "Ge": {"anions_around": 4.059, "median_bond_angstrom": 1.749}}, "largest_force_left_ev_angstrom": 0.045, "structure_from_learned_potential": {"lattice_angstrom": [[11.918, 0.0, 0.0], [0.0, 11.918, 0.0], [0.0, 0.0, 11.918]], "sites_fractional": [["O", 0.2454, 0.5058, 0.9523], ["Ge", 0.3279, 0.0918, 0.2022], ["O", 0.0055, 0.4449, 0.5061], ["Ga", 0.9629, 0.4019, 0.8163], ["Ga", 0.7428, 0.3987, 0.7055], ["O", 0.6146, 0.0445, 0.4305], ["O", 0.2932, 0.2726, 0.9705], ["Ga", 0.111, 0.2107, 0.2428], ["Ga", 0.772, 0.8782, 0.3714], ["O", 0.391, 0.6679, 0.4208], ["O", 0.0216, 0.6234, 0.2788], ["O", 0.1256, 0.9088, 0.7434], ["O", 0.4413, 0.4197, 0.0988], ["O", 0.6025, 0.5705, 0.0154], ["Ge", 0.3335, 0.1983, 0.8505], ["O", 0.8637, 0.2928, 0.7568], ["O", 0.7509, 0.1447, 0.5909], ["Ga", 0.9804, 0.9789, 0.1489], ["O", 0.2701, 0.0034, 0.3084], ["O", 0.5966, 0.8588, 0.65], ["O", 0.0506, 0.3445, 0.3128], ["Ge", 0.7311, 0.1358, 0.4424], ["O", 0.1845, 0.3293, 0.5404], ["Ga", 0.5281, 0.979, 0.293], ["O", 0.8271, 0.476, 0.3408], ["O", 0.6544, 0.801, 0.0521], ["Ga", 0.9463, 0.9827, 0.5076], ["Ga", 0.5388, 0.5672, 0.864], ["O", 0.0542, 0.633, 0.0391], ["Ge", 0.9343, 0.7208, 0.566], ["O", 0.2766, 0.0742, 0.7969], ["Ga", 0.0989, 0.4914, 0.2786], ["Ge", 0.1123, 0.4986, 0.0207], ["O", 0.6668, 0.8007, 0.4495], ["O", 0.6382, 0.041, 0.0563], ["Ga", 0.5475, 0.9461, 0.5348], ["O", 0.4694, 0.1054, 0.2349], ["O", 0.5058, 0.9205, 0.9023], ["O", 0.7125, 0.2558, 0.3697], ["O", 0.211, 0.5219, 0.382], ["Ge", 0.4955, 0.5665, 0.4645], ["O", 0.2281, 0.0498, 0.5792], ["Ge", 0.7192, 0.6699, 0.048], ["O", 0.4497, 0.4363, 0.8718], ["Ga", 0.3707, 0.8039, 0.3358], ["O", 0.1855, 0.6799, 0.8086], ["Ga", 0.7828, 0.6193, 0.7929], ["Ga", 0.5875, 0.0466, 0.9143], ["O", 0.0632, 0.7255, 0.4849], ["O", 0.2558, 0.2186, 0.2018], ["O", 0.6748, 0.926, 0.2528], ["O", 0.617, 0.2996, 0.7132], ["Ge", 0.3489, 0.4096, 0.9854], ["Ga", 0.8668, 0.6322, 0.2916], ["O", 0.2579, 0.7479, 0.114], ["O", 0.6406, 0.3409, 0.9681], ["O", 0.0136, 0.4122, 0.9567], ["O", 0.8871, 0.7911, 0.3184], ["O", 0.1538, 0.4422, 0.1467], ["Ga", 0.3447, 0.8707, 0.0782], ["Ge", 0.5895, 0.4247, 0.076], ["O", 0.5735, 0.625, 0.5754], ["O", 0.6586, 0.5197, 0.7828], ["O", 0.2187, 0.7808, 0.3564], ["O", 0.4191, 0.4534, 0.5214], ["O", 0.3125, 0.8357, 0.9102], ["Ge", 0.435, 0.8299, 0.8163], ["O", 0.854, 0.9273, 0.0912], ["O", 0.4798, 0.1759, 0.8699], ["Ga", 0.5535, 0.3146, 0.8502], ["Ga", 0.0523, 0.8, 0.3417], ["Ga", 0.1869, 0.038, 0.4282], ["O", 0.4803, 0.6934, 0.8154], ["O", 0.3187, 0.2942, 0.7396], ["O", 0.8653, 0.4983, 0.7503], ["O", 0.4398, 0.8564, 0.2063], ["O", 0.5814, 0.5128, 0.362], ["O", 0.7717, 0.6276, 0.1736], ["Ga", 0.626, 0.143, 0.6863], ["Ge", 0.6601, 0.7427, 0.5856], ["Ga", 0.9071, 0.1889, 0.6537], ["Ge", 0.1174, 0.7586, 0.0804], ["O", 0.8761, 0.8523, 0.5438], ["O", 0.934, 0.2354, 0.5096], ["O", 0.7532, 0.4182, 0.5537], ["Ge", 0.0527, 0.3021, 0.4582], ["O", 0.8578, 0.6274, 0.4784], ["O", 0.3086, 0.0177, 0.0749], ["O", 0.1026, 0.4524, 0.7424], ["O", 0.6743, 0.3914, 0.1818], ["O", 0.9966, 0.6661, 0.6881], ["O", 0.4516, 0.9102, 0.419], ["O", 0.091, 0.8478, 0.9654], ["Ga", 0.1217, 0.0572, 0.7043], ["Ga", 0.1763, 0.318, 0.697], ["Ga", 0.3537, 0.0199, 0.6674], ["Ge", 0.7095, 0.9265, 0.1065], ["O", 0.685, 0.0841, 0.8092], ["O", 0.0603, 0.8499, 0.1866], ["O", 0.0186, 0.1183, 0.1668], ["O", 0.1179, 0.173, 0.3986], ["O", 0.371, 0.8704, 0.6908], ["O", 0.7798, 0.7079, 0.667], ["O", 0.2224, 0.5835, 0.5929], ["Ga", 0.2726, 0.4502, 0.5034], ["Ga", 0.684, 0.4032, 0.3312], ["O", 0.0783, 0.2074, 0.733], ["O", 0.0603, 0.9472, 0.4122], ["Ga", 0.2119, 0.6631, 0.4536], ["Ge", 0.1757, 0.8237, 0.8472], ["Ge", 0.8649, 0.4775, 0.4848], ["Ge", 0.1253, 0.5977, 0.7043], ["O", 0.9736, 0.0488, 0.6414], ["O", 0.8059, 0.6692, 0.9318], ["O", 0.8332, 0.0273, 0.4055], ["O", 0.4951, 0.0713, 0.6262]]}, "structure_after_r2scan": {"lattice_angstrom": [[11.852, 0.038, -0.305], [0.038, 11.655, -0.126], [-0.305, -0.126, 12.316]], "sites_fractional": [["O", 0.2513, 0.5056, 0.9721], ["Ge", 0.3176, 0.0922, 0.2033], ["O", 0.9983, 0.4408, 0.5099], ["Ga", 0.9701, 0.4105, 0.8113], ["Ga", 0.7445, 0.4057, 0.7035], ["O", 0.6056, 0.0563, 0.4321], ["O", 0.2963, 0.2678, 0.959], ["Ga", 0.1027, 0.2141, 0.2456], ["Ga", 0.7691, 0.8766, 0.3755], ["O", 0.3899, 0.6724, 0.4268], ["O", 0.0187, 0.6233, 0.281], ["O", 0.1217, 0.9084, 0.7552], ["O", 0.4551, 0.4082, 0.0928], ["O", 0.6053, 0.5663, 0.0103], ["Ge", 0.3397, 0.1987, 0.841], ["O", 0.8714, 0.2999, 0.747], ["O", 0.7523, 0.1464, 0.5911], ["Ga", 0.9693, 0.9764, 0.1567], ["O", 0.2628, 0.0018, 0.3044], ["O", 0.5841, 0.8605, 0.6442], ["O", 0.041, 0.3474, 0.3171], ["Ge", 0.7282, 0.1413, 0.4464], ["O", 0.1842, 0.3305, 0.5422], ["Ga", 0.5215, 0.9837, 0.2987], ["O", 0.8164, 0.4876, 0.348], ["O", 0.6392, 0.7934, 0.0765], ["Ga", 0.9497, 0.9914, 0.5003], ["Ga", 0.5402, 0.563, 0.8624], ["O", 0.0506, 0.6267, 0.0393], ["Ge", 0.949, 0.7275, 0.5625], ["O", 0.2821, 0.0726, 0.7849], ["Ga", 0.1001, 0.4902, 0.2813], ["Ge", 0.1155, 0.4909, 0.0264], ["O", 0.663, 0.8158, 0.4582], ["O", 0.631, 0.0422, 0.0537], ["Ga", 0.5495, 0.9487, 0.5276], ["O", 0.4604, 0.11, 0.2383], ["O", 0.5318, 0.9078, 0.8843], ["O", 0.715, 0.261, 0.372], ["O", 0.2109, 0.5192, 0.3887], ["Ge", 0.4961, 0.5657, 0.4637], ["O", 0.2266, 0.0359, 0.5743], ["Ge", 0.7178, 0.6721, 0.0438], ["O", 0.4543, 0.4289, 0.8738], ["Ga", 0.3636, 0.8065, 0.3335], ["O", 0.1962, 0.6794, 0.8155], ["Ga", 0.7786, 0.6336, 0.7938], ["Ga", 0.5976, 0.0441, 0.9088], ["O", 0.0692, 0.7249, 0.481], ["O", 0.2433, 0.2206, 0.1985], ["O", 0.6681, 0.9329, 0.2585], ["O", 0.621, 0.3017, 0.7147], ["Ge", 0.3577, 0.4044, 0.9826], ["Ga", 0.8623, 0.6258, 0.2791], ["O", 0.2545, 0.7425, 0.1164], ["O", 0.656, 0.3365, 0.9669], ["O", 0.0254, 0.4032, 0.9479], ["O", 0.8765, 0.7834, 0.3173], ["O", 0.1427, 0.4342, 0.1527], ["Ga", 0.3412, 0.8657, 0.0852], ["Ge", 0.6019, 0.4194, 0.0708], ["O", 0.5873, 0.6215, 0.5676], ["O", 0.6591, 0.5241, 0.7818], ["O", 0.2142, 0.7768, 0.3533], ["O", 0.4245, 0.452, 0.5209], ["O", 0.3208, 0.842, 0.9195], ["Ge", 0.4322, 0.8243, 0.8194], ["O", 0.8404, 0.9201, 0.1022], ["O", 0.4861, 0.1727, 0.8665], ["Ga", 0.5665, 0.309, 0.8493], ["Ga", 0.0484, 0.7911, 0.3365], ["Ga", 0.1862, 0.0337, 0.424], ["O", 0.4624, 0.6805, 0.8133], ["O", 0.3232, 0.2969, 0.7358], ["O", 0.8674, 0.5121, 0.7567], ["O", 0.4366, 0.8536, 0.2123], ["O", 0.5696, 0.5122, 0.3561], ["O", 0.7913, 0.6081, 0.1485], ["Ga", 0.6319, 0.1414, 0.685], ["Ge", 0.6627, 0.7489, 0.5884], ["Ga", 0.918, 0.191, 0.6514], ["Ge", 0.1129, 0.7566, 0.0795], ["O", 0.8821, 0.8563, 0.5344], ["O", 0.9418, 0.2191, 0.5069], ["O", 0.7536, 0.4176, 0.5561], ["Ge", 0.0503, 0.3011, 0.4574], ["O", 0.8518, 0.6335, 0.499], ["O", 0.2978, 0.0134, 0.0805], ["O", 0.1079, 0.4577, 0.7402], ["O", 0.6816, 0.3894, 0.1824], ["O", 0.0098, 0.6771, 0.6842], ["O", 0.4445, 0.916, 0.4169], ["O", 0.093, 0.8459, 0.9669], ["Ga", 0.1277, 0.0514, 0.6994], ["Ga", 0.1785, 0.3213, 0.6927], ["Ga", 0.3588, 0.0125, 0.6621], ["Ge", 0.696, 0.9275, 0.1167], ["O", 0.6912, 0.0918, 0.8115], ["O", 0.0512, 0.8424, 0.1843], ["O", 0.0033, 0.1193, 0.1754], ["O", 0.1239, 0.176, 0.3959], ["O", 0.3597, 0.8631, 0.6995], ["O", 0.7778, 0.7282, 0.6792], ["O", 0.2298, 0.5861, 0.5958], ["Ga", 0.276, 0.4483, 0.5085], ["Ga", 0.6763, 0.405, 0.3267], ["O", 0.0831, 0.2077, 0.7232], ["O", 0.0539, 0.9471, 0.4022], ["Ga", 0.2204, 0.6658, 0.4576], ["Ge", 0.1796, 0.8256, 0.8561], ["Ge", 0.8582, 0.4839, 0.4898], ["Ge", 0.1374, 0.6033, 0.7043], ["O", 0.9767, 0.0428, 0.6388], ["O", 0.7879, 0.6956, 0.9277], ["O", 0.8265, 0.0299, 0.4065], ["O", 0.4952, 0.0729, 0.6241]]}, "run_times": ["r²SCAN and HSE06 on the channel's crystal in our DFT code (8 atoms): 8 s on 16 vCPUs (Intel Xeon).", "melt, quench and vibrations of the glass with PET-MAD, 6 runs (116 atoms): 2,116 to 2,447 s each on 4 vCPUs (AMD EPYC).", "r²SCAN relaxation of the glass in our DFT code, 6 runs (116 atoms): 174 to 456 s each on 16 vCPUs (AMD EPYC, Intel Xeon).", "levels of the glass in our DFT code, once with HSE06 and twice with dielectric-dependent PBE0, 6 runs (116 atoms): 401 to 1,393 s each on 16 vCPUs (AMD EPYC).", "melt and quench of the insulator on the channel with PET-MAD, 10 runs (288 atoms): 1,016 to 2,213 s each on 16 vCPUs (AMD EPYC).", "r²SCAN relaxation of the stack in our DFT code, 10 runs (384 atoms): 258 to 813 s each on 16 vCPUs (Intel Xeon)."]}